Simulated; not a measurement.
{"formula": "PdGa4Al", "space_group": "I4/mcm", "property": "electric field gradients and quadrupole couplings", "method": {"name": "r²SCAN", "program": "our DFT code", "known_error": "In our tests on 74 crystals, 83 quadrupole couplings of various elements lay typically 10% from the measured ones, and within 25% four times in five, though small ones can be far off."}, "notes": ["The gradients are for atoms at rest. Vzz is the tensor's principal value of largest size. A coupling is the size of eQVzz/h, for the isotope's tabulated quadrupole moment Q (Stone, IAEA, INDC(NDS)-0833, 2021).", "The gradient at Pd is what is left of large parts that cancel. In our repeats of gradients over 0.3 × 10²¹ V/m² that passed our other checks, our DFT code's and VASP's sizes differed by over a quarter at 3 of 36 sites of Pd and 12 of 55 of Pt."], "caution": "Some of these results are doubtful; see the notes after them.", "structure": {"cell": {"a": 6.39, "c": 9.911}, "sites": [["Pd", "4a", 0, 0, 0.25], ["Ga", "16l", 0.1456, 0.6456, 0.1387], ["Al", "4c", 0, 0, 0]], "relaxed_in": "r²SCAN", "starting_structure": "a calculated one from the Alexandria database"}, "values": {"sites": {"Pd": {"Vzz_1e21_V_per_m2": 1.28, "asymmetry": 0.0, "isotope": "105Pd", "quadrupole_coupling_size_MHz": 20.4, "highest_NQR_line_MHz": 6.13}, "Ga": {"Vzz_1e21_V_per_m2": -1.11, "asymmetry": 0.48, "isotope": "69Ga", "quadrupole_coupling_size_MHz": 4.58, "highest_NQR_line_MHz": 2.38}, "Al": {"Vzz_1e21_V_per_m2": -3.83, "asymmetry": 0.0, "Vzz_axis": "along c (towards a neighbouring Pd)", "isotope": "27Al", "quadrupole_coupling_size_MHz": 13.6, "highest_NQR_line_MHz": 4.07}}}, "ground_state": {"method": "r²SCAN", "program": "our DFT code", "energy_above_hull_meV_per_atom": 48, "magnetic_order": "none"}, "notes_on_the_results": {"notes": ["By Löwdin's projections, Al's p orbital along the axis of Vzz holds 0.79 electrons, and the two across it 0.59 each on average. These counts move charge from anions to cations, so they compare only between sites with like neighbours, and to about 0.03 electron. In our tests an imbalance of under 0.2 electron followed the gradient poorly.", "At Pd and Ga, a coarser mesh of k-points may change the gradient by up to a quarter, or by 0.04 × 10²¹ V/m² where it is small."]}, "run_times": {"this_property": ["Our DFT code, r²SCAN single point with electric field gradients (12 atoms, 10×10×10 k-mesh): 10 s on 16 vCPUs (AMD EPYC).", "Our DFT code, r²SCAN single point with electric field gradients (12 atoms, 432 k-points): 17 s on 4 vCPUs (AMD EPYC).", "Our DFT code, r²SCAN single point (12 atoms, 432 k-points): 24 s on 4 vCPUs (AMD EPYC).", "Together these used 5.4 vCPU-minutes."]}}